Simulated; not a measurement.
{"formula": "ErPN2", "space_group": "P2_1/m", "property": "band gap", "method": {"name": "HSE06, without phonons or spin–orbit coupling", "program": "our DFT code", "known_error": "In our tests on six semiconductors with 4f electrons in the core, HSE06's gap was narrower than the measured one, mostly an edge of absorption, by 0.35 eV on average and by up to 0.6."}, "notes": ["HSE06's band edges were sought on its k-mesh, at points where the ground state's bands lie at or near their edges, and where its own levels pointed to a narrower gap. So a place that symmetry doesn't fix is usually taken from those bands, and is only rough.", "Real 4f levels can lie within the gap, and absorb light below it.", "Coordinates of k are in the reciprocal axes of the conventional cell.", "The remaining notes are on the crystal's structure and ground state.", "Er is calculated as trivalent, with its 4f electrons held in the core, so their moment and levels are left out. Its PAW file is pslibrary's, regenerated with an added f projector that was set by agreement with VASP."], "values": {"band_gap_eV": 0.82, "gap_type": "indirect", "valence_top_at": "near k = (0.05, 0, 0.19)", "conduction_bottom_at": "zone-boundary point k = (0.5, 0, 0)", "least_direct_gap_eV": 1.04, "least_direct_gap_at": "Γ"}, "structure": {"cell": {"a": 5.67, "b": 3.52, "c": 6.15, "beta": 112.87}, "sites": [["Er", "2e", 0.0572, 0.25, 0.2741], ["P", "2e", 0.4894, 0.25, 0.8812], ["N", "2e", 0.2071, 0.25, 0.6759], ["N", "2e", 0.7539, 0.25, 0.8417]], "relaxed_in": "r²SCAN", "starting_structure": "a calculated one from the Alexandria database"}, "ground_state": {"method": "r²SCAN", "program": "our DFT code", "energy_above_hull_meV_per_atom": 120, "band_gap_eV": 0.25, "magnetic_order_without_4f_moments": "none"}, "run_times": {"this_property": ["Our DFT code, HSE06 single point with band energies (8 atoms, 128 k-points, bands at 3 k-points): 72 s on 16 vCPUs (Intel Xeon)."]}}